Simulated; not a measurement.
{"formula": "NaP4N7", "space_group": "C2/c", "property": "refractive index and optical absorption", "method": {"name": "r²SCAN by independent particles, moved to HSE06's gap, without excitons, local fields, phonons or spin–orbit coupling", "program": "dft", "known_error": "In our tests on 54 crystals with direct gaps over 1.2 eV, it missed the refractive index measured below the gap by 3% on average, while Abbe numbers were about a quarter too high, and absorption near the edge was often only half the measured."}, "notes": ["Coordinates of k are in the reciprocal axes of the conventional cell.", "The remaining notes are on the crystal's structure and ground state.", "The gap in r²SCAN is typically 20 to 30% too narrow, by our tests."], "structure": {"cell": {"a": 12.333, "b": 8.525, "c": 5.146, "beta": 102.67}, "sites": [["Na", "4e", 0, 0.2069, 0.25], ["P", "8f", 0.1225, 0.4188, 0.7864], ["P", "8f", 0.1724, 0.0771, 0.8015], ["N", "4e", 0, 0.521, 0.25], ["N", "8f", 0.1303, 0.0488, 0.07], ["N", "8f", 0.1425, 0.2491, 0.6881], ["N", "8f", 0.1845, 0.4515, 0.1081]], "relaxed_in": "r²SCAN", "starting_structure": "a calculated one from the Materials Project"}, "values": {"refractive_index_at_long_wavelengths": 1.95, "electronic_permittivity": 3.81, "refractive_index_at_589_nm": 1.98, "refractive_index_at_589_nm_by_polarisation": {"at 14° from a": 1.96, "at 27° from c": 1.99, "along b": 2.0}, "birefringence_at_long_wavelengths": 0.04, "birefringence_at_589_nm": 0.044, "abbe_number": 46, "onset_of_direct_absorption_at_1_per_μm_eV": 6.16, "onset_above_band_gap_eV": 0.42, "onset_of_direct_absorption_at_10_per_μm_eV": 6.37, "direct_absorption_at_589_nm_per_μm": 0, "efficiency_of_an_ideal_solar_cell_0.5_μm_thick_by_direct_absorption_percent": 0.0}, "ground_state": {"method": "r²SCAN", "program": "dft", "energy_above_hull_meV_per_atom": 0, "magnetic_order": "none"}, "notes_on_the_results": {"notes": ["Every transition is moved up by 0.90 eV, which makes the least direct gap 5.77 eV, as in HSE06. The band gap in HSE06 is 5.75 eV, and without phonons nothing is absorbed between the two.", "The transition across r²SCAN's least direct gap, at a point near k = (0, 0.29, 0), is weak: its Kane energy 2|p|²/m is 0.05 eV, as a mean over polarisations. The first transition at that point whose mean Kane energy is 1 eV or more lies 0.60 eV higher.", "Direct absorption that is under 1 per μm, but can still matter in a thick piece, begins at the least direct gap of 5.77 eV.", "Some polarisation reaches 1 per μm at 6.12 eV, and at 6.28 eV all of them do, a spread of 0.16 eV. The first polarisation lies at 19° from a and the last at 26° from c, 84° apart.", "Up to 13 eV, the mean ε₂, smoothed, has peaks of 5.3 at 9.5 eV and 4.2 at 12.4 eV.", "The onsets share the error of HSE06's gap. In our tests on crystals other than halides to which it gave 4 to 6 eV, HSE06 missed 14 measured band gaps by 0.4 eV on average, nearly always too narrow, and 28 edges of absorption by as much, either way."]}, "run_times": {"this_property": ["HSE06 single point with band energies (24 atoms, 30 k-points, bands at 7 k-points): 30 s on 16 vCPUs (AMD EPYC).", "r²SCAN single point with independent-particle optics, 2 runs (24 atoms, 75 k-points): 26 s (1 k-point for the optics, 41 empty bands) and 7.2 min (62 empty bands) on 4 vCPUs (AMD EPYC).", "Together these used 38 vCPU-minutes."]}}